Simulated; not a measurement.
{"formula": "Na2Mg2O3", "space_group": "P2_1/c", "property": "refractive index and optical absorption", "method": {"name": "r²SCAN by independent particles, moved to HSE06's gap, without excitons, local fields, phonons or spin–orbit coupling", "program": "dft", "known_error": "In our tests on 54 crystals with direct gaps over 1.2 eV, it missed the refractive index measured below the gap by 3% on average, while Abbe numbers were about a quarter too high, and absorption near the edge was often only half the measured."}, "notes": ["The onsets rest on HSE06's gap, which is too narrow in such oxides, and leave out excitons, which lower a real edge and so take back some of that error: little of it in MgO, and more than all of it in cubic Li₂O.", "The remaining notes are on the crystal's structure and ground state.", "The gap in r²SCAN is typically 20 to 30% too narrow, by our tests."], "structure": {"cell": {"a": 5.798, "b": 5.978, "c": 5.843, "beta": 117.41}, "sites": [["Na", "4e", 0.1449, 0.1511, 0.4154], ["Mg", "4e", 0.3377, 0.6173, 0.5734], ["O", "2a", 0, 0, 0], ["O", "4e", 0.3753, 0.5988, 0.2489]], "relaxed_in": "r²SCAN", "starting_structure": "a calculated one, made by putting other elements into a structure from the Materials Project or the Crystallography Open Database and relaxing it with the learned potential PET-OMat"}, "values": {"refractive_index_at_long_wavelengths": 1.61, "electronic_permittivity": 2.6, "refractive_index_at_589_nm": 1.64, "refractive_index_at_589_nm_by_polarisation": {"along b": 1.63, "at 56° from c": 1.64, "at 28° from a": 1.65}, "birefringence_at_long_wavelengths": 0.013, "birefringence_at_589_nm": 0.015, "abbe_number": 31, "onset_of_direct_absorption_at_1_per_μm_eV": 4.44, "onset_above_band_gap_eV": 0.23, "onset_of_direct_absorption_at_10_per_μm_eV": 5.06, "direct_absorption_at_589_nm_per_μm": 0, "efficiency_of_an_ideal_solar_cell_0.5_μm_thick_by_direct_absorption_percent": 0.0}, "ground_state": {"method": "r²SCAN", "program": "dft", "energy_above_hull_meV_per_atom": 45, "magnetic_order": "none"}, "notes_on_the_results": {"notes": ["Every transition is moved up by 0.91 eV, which makes the least direct gap 4.23 eV, as in HSE06. That is also its band gap, to within 0.02 eV.", "The transition across r²SCAN's least direct gap, at Γ, is weak: its Kane energy 2|p|²/m is 0.28 eV, as a mean over polarisations. The first transition at that point whose mean Kane energy is 1 eV or more lies 0.21 eV higher.", "The polarisations' onsets lie close together: their spread, from where one reaches 1 per μm to where all do, is 0.07 eV.", "Up to 11 eV, the mean ε₂, smoothed by 0.1 eV, has a peak of 2.6 at 9.4 eV."]}, "run_times": {"this_property": ["HSE06 single point with band energies (14 atoms, 36 k-points, bands at 7 k-points): 14 s on 16 vCPUs (Intel Xeon).", "r²SCAN single point with independent-particle optics (14 atoms, 90 k-points, 97 bands, k·p interpolation between the k-points): 73 s on 4 vCPUs (Intel Xeon).", "r²SCAN single point with independent-particle optics (14 atoms, 90 k-points, 1 k-point for the optics, 22 empty bands): 25 s on 4 vCPUs (Intel Xeon).", "Together these used 10 vCPU-minutes."]}}